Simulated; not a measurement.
{"formula": "Mg2WPt9", "space_group": "P4/mmm", "property": "optical response and colour of a metal", "method": {"name": "r²SCAN", "program": "dft", "known_error": "In our tests on 21 metals, its reflectance near 633 nm missed the measured one by 4 percentage points in the median, but by 19 to 28 in copper, TiN and AuAl₂, and in an earlier test by 38 in VN."}, "notes": ["The spectrum is that of independent particles, without local fields or spin–orbit coupling. The free electrons' damping isn't calculated, but taken as 0.1 eV. The transitions between bands are smeared by 0.1 eV, and their lifetimes, which would smooth peaks and dips, are left out.", "A reflectance is a flat surface's at normal incidence, and the colour is that of its mirror reflection in daylight. They and ε are means over polarisations. The film is free-standing and has that mean ε, and the sunlight is AM1.5G. The sphere is far smaller than the wavelength, and a value for a range is a mean over photon energy.", "The lowest plasmon is taken as the first energy at which ε₁ rises through zero with an ε₂ under 2, or under 5 if that zero is sharp."], "values": {"unscreened_plasma_energy_of_free_electrons_eV": 3.4, "least_unscreened_plasma_energy_over_polarisations_eV": 2.42, "polarisation_of_plasmon_and_onset": "across c", "lowest_plasmon_eV": null, "interband_onset_eV": null, "reflectance_percent": {"450 nm": 62, "550 nm": 65, "633 nm": 68, "650 nm": 68}, "permittivity_at_633_nm": {"ε1": -7.4, "ε2": 46}, "interband_ε2": {"0.5 eV": 54, "0.75 eV": 55, "1 eV": 51, "1.25 eV": 37, "1.5 eV": 44, "2 eV": 42, "3 eV": 20, "5 eV": 5.9}, "plasmonic_quality_−ε1/ε2_at_633_nm": 0.16, "colour_CIELAB": {"L*": 85, "a*": 2, "b*": 3, "C*": 4}, "sunlight_absorbed_by_an_opaque_piece_percent": 36, "daylight_through_a_10_nm_film_percent": 13, "width_of_hyperbolic_range_eV": 0.0, "absorption_of_a_small_sphere_in_water_um2_per_um3": {"400 to 700 nm": 9.6, "700 to 1350 nm": 2.9}, "mean_interband_ε2_from_800_to_2500_nm": 48}, "structure": {"cell": {"a": 3.934, "c": 11.779}, "sites": [["Mg", "2g", 0, 0, 0.3386], ["W", "1a", 0, 0, 0], ["Pt", "1c", 0.5, 0.5, 0], ["Pt", "2e", 0, 0.5, 0.5], ["Pt", "2h", 0.5, 0.5, 0.3325], ["Pt", "4i", 0, 0.5, 0.1619]], "relaxed_in": "r²SCAN", "starting_structure": "a calculated one from the Alexandria database"}, "ground_state": {"method": "r²SCAN", "program": "dft", "energy_above_hull_meV_per_atom": 0, "magnetic_order": "none"}, "notes_on_the_results": {"notes": ["The free electrons' plasma energy is 3.40 eV (3.8 across c and 2.4 along c). The plasmon is given for light polarised across c, where the crystal conducts best. That polarisation's ε₁ first rises through zero at 0.57 eV, but with an ε₂ of 53 that is too damped to count as a plasmon. That polarisation has no plasmon up to 24 eV.", "Up to 8 eV, the mean ε₂ of the transitions between bands has a local peak of 50 at 1.8 eV. For light polarised across c, the ε₂ of the transitions between bands is already over 1 at 0.3 eV, the lowest energy that is looked at, so no onset is given.", "The absorption of a small sphere of it in water has no strong, clear peak between 0.5 and 5 eV, but rises to 90 μm² per μm³ by 5 eV. The sphere's plasmon needs ε₁ near −3.5 and a small ε₂.", "From 0.3 eV, the lowest energy that is looked at, to 0.56 eV, ε₁ is negative for one polarisation and positive for another, and that is the widest of several such stretches. But to count as hyperbolic it has to be larger in size than ε₂ in both, and no such range is 0.05 eV wide. Within that stretch it comes nearest at 0.48 eV, where ε is −24 + 62i across c and 26 + 73i along c."]}, "run_times": {"this_property": ["r²SCAN single point with independent-particle optics (12 atoms, 324 k-points, 162-point k-mesh for the optics, 205 bands, k·p interpolation between the k-points): 2.8 min on 4 vCPUs (AMD EPYC)."]}}